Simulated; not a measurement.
{"formula": "CeFe2Cl8", "space_group": "C2/m", "property": "effective masses", "method": {"name": "r²SCAN+U+rVV10 without spin–orbit coupling or phonons, as the bare bands' conductivity masses, averaged over each edge's carriers at 300 K", "program": "The DFT code and BoltzTraP2 26.3.1"}, "notes": ["A carrier's mass is the harmonic mean over directions.", "The distance to the next band is the least at one k-point, among the states within 0.1 eV of the edge.", "The moments are held in their order, which a real crystal may have lost at 300 K. Another order, even of nearly the same energy, can halve or double a heavy mass.", "Values are capped at 50 mₑ. A heavier mass is only rough, and the interpolation's noise can make it far too light.", "These masses can depend strongly on the U, and with the same U two codes differed by a quarter in one of our tests. Real carriers in such a crystal may hop as small polarons, which are left out.", "The remaining notes are on the crystal's structure and ground state.", "r²SCAN leaves the 4f electron of trivalent Ce at the Fermi level, which can make an insulator a metal. A partly filled 4f shell has several states in r²SCAN, and a calculation can end in one that is up to 0.1 eV per atom above the lowest.", "Beside the open 4f shell of trivalent Ce, Eu or Yb, the gap in r²SCAN+U+rVV10 usually opens at the 4f levels, and was 4 to 8 times too narrow in our tests on five oxides.", "r²SCAN+U+rVV10 can choose the wrong magnetic order, or give one to a crystal that really has none."], "caution": "Some of these results are doubtful; see the notes after them.", "structure": {"cell": {"a": 12.996, "b": 7.384, "c": 6.226, "beta": 93.14}, "sites": [["Ce", "2a", 0, 0, 0], ["Fe", "4i", 0.1881, 0, 0.6298], ["Cl", "4i", 0.1747, 0, 0.2547], ["Cl", "4i", 0.3477, 0, 0.7545], ["Cl", "8j", 0.0874, 0.2398, 0.7448]], "relaxed_in": "r²SCAN+U+rVV10 (U = 2.5 eV on Fe)", "starting_structure": "a calculated one from the Alexandria database"}, "values": {"electron_mass_mₑ": "over 50", "electron_masses_by_direction_mₑ": {"along c": 26, "along b": "over 50", "normal to the bc plane": "over 50"}, "electron_density_of_states_mass_mₑ": 15, "effective_density_of_conduction_states_at_300_K_per_cm3": 1.5e+21, "distance_to_the_next_conduction_band_of_its_spin_eV": 0.13, "hole_mass_mₑ": 14, "hole_masses_by_direction_mₑ": {"along c": 5.5, "along b": 29, "normal to the bc plane": "over 50"}, "hole_density_of_states_mass_mₑ": 8.5, "effective_density_of_valence_states_at_300_K_per_cm3": 6.3e+20, "distance_to_the_next_valence_band_of_its_spin_eV": 0.12}, "ground_state": {"method": "r²SCAN+U+rVV10", "program": "dft", "energy_above_hull_meV_per_atom": 140, "magnetic_order": "antiferromagnetic"}, "notes_on_the_results": {"notes": ["Electrons: 25.8 mₑ along c, 1000 along b and over 100000 normal to the bc plane, with a harmonic mean of 76. Their density-of-states mass, with all bands and valleys, is 15.5 mₑ. At the edge's own wavevector, the next band of its spin lies 0.18 eV higher. Among the states within 0.1 eV of the edge, that vertical distance falls to about 0.13 eV.", "Holes: 5.55 mₑ along c, 28.6 along b and 3000 normal to the bc plane, with a harmonic mean of 13.9. Their density-of-states mass, with all bands and valleys, is 8.54 mₑ. At the edge's own wavevector, the next band of its spin lies 0.22 eV lower. Among the states within 0.1 eV of the edge, that vertical distance falls to about 0.12 eV.", "The real crystal may be a metal, without these band edges.", "The conduction band may be cerium's 4f, which r²SCAN misplaces.", "The magnetic cell is twice as large as the crystal's primitive cell. That folds the bands, so the next band can be the same one, brought from another wavevector."], "on_the_method": {"known_error": "We have no test on magnets or on bands as narrow as its electrons' and holes', whose masses depend strongly on the functional and the U, and whose real carriers often hop as small polarons."}}, "run_times": {"this_property": ["r²SCAN+U+rVV10 single point with band energies, 4 runs (22 atoms, 72 k-points, spin-polarised): from 91 s (bands at 111 k-points) to 3.6 min (bands at 320 k-points) on 16 vCPUs, summing to 11 min.", "BoltzTraP2, band interpolation and Boltzmann transport (22 atoms, 22 bands, 104 irreducible k-points): 5 s on 4 vCPUs (AMD EPYC).", "Together these used 2.9 vCPU-hours."]}}